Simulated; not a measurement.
{"series": "the Si vacancy in a stack of HfO₂ on Si(001), by its depth at interface 2, the lower (001) face of Si under HfO₂", "what_changes": "its depth, and with it the local bonds and strain, and the potential of any built-in field, which in a glass is an accident of this small cell", "about": "These values are gathered from the members' own records, and the series may have further members that aren't given here. A pair of members is compared in the methods that have both. The methods disagree on it if two put it in opposite orders, each by more than any stated margin, and it's otherwise too close to tell if one is within that margin. Signs are counted likewise. A percentage is null where the mean size is within the margin. Agreement between methods doesn't show that they're right.", "quantities": [{"quantity": "the level +2/+1, in eV over the valence edge of Si", "methods_and_checks": ["Plane-wave PAW DFT, with waves that fade out about a cutoff of 510 eV and end at 561, the one k-point (¼, ¼, ¼) and 0.01 eV of Gaussian smearing. The meta-GGA r²SCAN and the screened hybrid HSE06 each relaxed all the atoms, at a fixed lattice. Each cell is a periodic stack of 200 to 350 atoms or so, and a charge's images are corrected for in a model of layered dielectrics. Each charge has the lowest form that a search found near that site with the charge kept at the defect. Where a level lies outside the stack's gap, one of its charges is only metastable, and may lie several eV over a form that gives its carrier to the bands. A layer's band edges are calculated apart, in the same functional on a k-mesh, and lined up by the potential at its inner atoms. They are the bulk material's, and lack a thin layer's confinement, though a monolayer's are those of the lone sheet. A crystal's have r²SCAN's shift from spin–orbit coupling, which nothing else has, and a glass's lie in the tails of its bands. Against 10 measured levels of dangling bonds at Si and SiC under SiO₂, HSE06 was 0.58 eV off on average (28% of the gap). That failed our check, as it did no better between like cases than predicting no change. On Si its +1/0 levels were on average 0.31 eV too low (28%), and its 0/−1 levels 0.13 eV too high (12%). On SiC those of a C adatom over a second-layer C, which may not be the measured centre, were 2.01 eV too high (62%). Against 46 measured levels of main-group defects in bulk crystals, placed in the middle of such stacks' channels, HSE06 gave a value for 43, and was 0.13 eV off on average (7% of the gap). That missed our marks, but beat predicting no change between like cases. Against 24 measured levels of transition metals placed likewise, HSE06 was 0.18 eV off on average (13% of the gap). That passed our check. Against 9 measured levels in insulators, which are less surely assigned, HSE06 gave a value for 7, and was 0.54 eV off on average (8% of the insulator's calculated gap), mostly too low. That missed our marks, but beat predicting no change between like cases. Against 36 measured valence offsets at insulators, HSE06 was 0.73 eV off on average (36% of their size), mostly too low. That missed our marks, but beat predicting no change between like cases. HSE06's isotropic hyperfine couplings were a median of 22% from 9 measured ones. That missed our marks, but beat predicting no change between like cases."], "members": [{"member": "0.3 Å into the Si from interface 2, the lower (001) face of Si under HfO₂ (at Si8, which was bonded to two O and two Si)", "note": "In HSE06 these two charges are never the lowest together. In HSE06's charge +1 a neighbouring Si has moved into the vacant site and left its own, which makes another defect. So a level between such a charge and another joins two different defects. In HSE06 these atoms have left their sites in the clean stack, by up to 4.0 Å: in charge +2, O125 and O126; in charge +1, 0, −1 and −2, O126. The energies and levels of such a charge include that rearrangement. In charge −2 the atoms ended in different forms in HSE06 and r²SCAN, so part of their difference is one of structure.", "HSE06": 1.21, "TASK": 1.31, "r²SCAN": 0.86}, {"member": "1.6 Å into the Si from interface 2, the lower (001) face of Si under HfO₂ (at Si16, which was bonded to four Si)", "note": "In r²SCAN charge 0 lies 1.27 eV lower, by its relaxation alone, once the defect has moved to a site nearby, which isn't counted here. In HSE06's charge +2 and +1 a neighbouring O has moved into the vacant site and left its own, which makes another defect. So a level between such a charge and another joins two different defects. In HSE06 these atoms have left their sites in the clean stack, by up to 3.6 Å: in charge +2, Si8, O116 and O126; in charge +1, Si8, O117 and O126; in charge 0, Si8 and O117; in charge −1 and −2, O116, O117 and O126. The energies and levels of such a charge include that rearrangement. In HSE06's charge +2 and +1 the stack has rebonded well beyond the defect, and an atom over 5 Å away has moved by over 1 Å. Its energy and levels include that rearrangement. In a cell of twice the area, charge 0 relaxed to other bonds, which is part of its change there. In HSE06's charge +2 and +1 the atoms that have moved or rebonded reach nearly or right across the cell, so that form may need its own periodic images. In a cell of twice the area, charge −1 didn't stay at the defect or gave no result, so it may be bound only by the small cell. ", "TASK": 0.09}, {"member": "3.0 Å into the Si from interface 2, the lower (001) face of Si under HfO₂ (at Si22, which was bonded to four Si)", "note": "In r²SCAN charge +1 lies 2.43 eV lower, by its relaxation alone, once the defect has moved to a site nearby, which isn't counted here. A cell of twice the area moves HSE06's energy of charge +2 by +0.22 eV and +1 by +0.21 eV, so the values aren't converged to better than that.", "HSE06": 0.0, "HISS": 0.13, "TASK": -0.33, "r²SCAN": -0.28}, {"member": "4.6 Å into the Si from interface 2, the lower (001) face of Si under HfO₂ (at Si32, which was bonded to four Si)", "note": "In HSE06 these two charges are never the lowest together. In r²SCAN charge −1 lies 0.16 eV lower, by its relaxation alone, once the defect has moved to a site nearby, which isn't counted here. In HSE06's charge −1 and −2 a neighbouring Si has moved into the vacant site and left its own, which makes another defect. So a level between such a charge and another joins two different defects. A cell of twice the area moves HSE06's energy of charge −1 by -0.21 eV and −2 by -0.22 eV, so the values aren't converged to better than that.", "HISS": -0.04, "TASK": -0.36, "r²SCAN": -0.26}, {"member": "8.5 Å into the Si from interface 2, the lower (001) face of Si under HfO₂ (at Si56, which was bonded to four Si)", "note": "In r²SCAN charge +2 lies 0.13 eV lower, by its relaxation alone, once the defect has moved to a site nearby, which isn't counted here. In r²SCAN charge +1 lies 0.11 eV lower, by its relaxation alone, once the defect has moved to a site nearby, which isn't counted here. In r²SCAN charge −2 lies 0.36 eV lower, by its relaxation alone, once the defect has moved to a site nearby, which isn't counted here. In charge −1 the atoms ended in different forms in HSE06 and r²SCAN, so part of their difference is one of structure.", "HISS": -0.08}]}, {"quantity": "the level +2/0, in eV over the valence edge of Si", "methods_and_checks": ["Plane-wave PAW DFT, with waves that fade out about a cutoff of 510 eV and end at 561, the one k-point (¼, ¼, ¼) and 0.01 eV of Gaussian smearing. The meta-GGA r²SCAN and the screened hybrid HSE06 each relaxed all the atoms, at a fixed lattice. Each cell is a periodic stack of 200 to 350 atoms or so, and a charge's images are corrected for in a model of layered dielectrics. Each charge has the lowest form that a search found near that site with the charge kept at the defect. Where a level lies outside the stack's gap, one of its charges is only metastable, and may lie several eV over a form that gives its carrier to the bands. A layer's band edges are calculated apart, in the same functional on a k-mesh, and lined up by the potential at its inner atoms. They are the bulk material's, and lack a thin layer's confinement, though a monolayer's are those of the lone sheet. A crystal's have r²SCAN's shift from spin–orbit coupling, which nothing else has, and a glass's lie in the tails of its bands. Against 10 measured levels of dangling bonds at Si and SiC under SiO₂, HSE06 was 0.58 eV off on average (28% of the gap). That failed our check, as it did no better between like cases than predicting no change. On Si its +1/0 levels were on average 0.31 eV too low (28%), and its 0/−1 levels 0.13 eV too high (12%). On SiC those of a C adatom over a second-layer C, which may not be the measured centre, were 2.01 eV too high (62%). Against 46 measured levels of main-group defects in bulk crystals, placed in the middle of such stacks' channels, HSE06 gave a value for 43, and was 0.13 eV off on average (7% of the gap). That missed our marks, but beat predicting no change between like cases. Against 24 measured levels of transition metals placed likewise, HSE06 was 0.18 eV off on average (13% of the gap). That passed our check. Against 9 measured levels in insulators, which are less surely assigned, HSE06 gave a value for 7, and was 0.54 eV off on average (8% of the insulator's calculated gap), mostly too low. That missed our marks, but beat predicting no change between like cases. Against 36 measured valence offsets at insulators, HSE06 was 0.73 eV off on average (36% of their size), mostly too low. That missed our marks, but beat predicting no change between like cases. HSE06's isotropic hyperfine couplings were a median of 22% from 9 measured ones. That missed our marks, but beat predicting no change between like cases."], "members": [{"member": "0.3 Å into the Si from interface 2, the lower (001) face of Si under HfO₂ (at Si8, which was bonded to two O and two Si)", "note": "In HSE06's charge +1 a neighbouring Si has moved into the vacant site and left its own, which makes another defect. So a level between such a charge and another joins two different defects. In HSE06 these atoms have left their sites in the clean stack, by up to 4.0 Å: in charge +2, O125 and O126; in charge +1, 0, −1 and −2, O126. The energies and levels of such a charge include that rearrangement. In charge −2 the atoms ended in different forms in HSE06 and r²SCAN, so part of their difference is one of structure.", "HSE06": 0.11, "HISS": 0.24, "TASK": 0.03, "r²SCAN": -0.16}, {"member": "4.6 Å into the Si from interface 2, the lower (001) face of Si under HfO₂ (at Si32, which was bonded to four Si)", "note": "In r²SCAN charge −1 lies 0.16 eV lower, by its relaxation alone, once the defect has moved to a site nearby, which isn't counted here. In HSE06's charge −1 and −2 a neighbouring Si has moved into the vacant site and left its own, which makes another defect. So a level between such a charge and another joins two different defects. A cell of twice the area moves HSE06's energy of charge −1 by -0.21 eV and −2 by -0.22 eV, so the values aren't converged to better than that.", "HISS": 0.07, "TASK": -0.48, "r²SCAN": -0.24}]}, {"quantity": "the level +1/0, in eV over the valence edge of Si", "methods_and_checks": ["Plane-wave PAW DFT, with waves that fade out about a cutoff of 510 eV and end at 561, the one k-point (¼, ¼, ¼) and 0.01 eV of Gaussian smearing. The meta-GGA r²SCAN and the screened hybrid HSE06 each relaxed all the atoms, at a fixed lattice. Each cell is a periodic stack of 200 to 350 atoms or so, and a charge's images are corrected for in a model of layered dielectrics. Each charge has the lowest form that a search found near that site with the charge kept at the defect. Where a level lies outside the stack's gap, one of its charges is only metastable, and may lie several eV over a form that gives its carrier to the bands. A layer's band edges are calculated apart, in the same functional on a k-mesh, and lined up by the potential at its inner atoms. They are the bulk material's, and lack a thin layer's confinement, though a monolayer's are those of the lone sheet. A crystal's have r²SCAN's shift from spin–orbit coupling, which nothing else has, and a glass's lie in the tails of its bands. Against 10 measured levels of dangling bonds at Si and SiC under SiO₂, HSE06 was 0.58 eV off on average (28% of the gap). That failed our check, as it did no better between like cases than predicting no change. On Si its +1/0 levels were on average 0.31 eV too low (28%), and its 0/−1 levels 0.13 eV too high (12%). On SiC those of a C adatom over a second-layer C, which may not be the measured centre, were 2.01 eV too high (62%). Against 46 measured levels of main-group defects in bulk crystals, placed in the middle of such stacks' channels, HSE06 gave a value for 43, and was 0.13 eV off on average (7% of the gap). That missed our marks, but beat predicting no change between like cases. Against 24 measured levels of transition metals placed likewise, HSE06 was 0.18 eV off on average (13% of the gap). That passed our check. Against 9 measured levels in insulators, which are less surely assigned, HSE06 gave a value for 7, and was 0.54 eV off on average (8% of the insulator's calculated gap), mostly too low. That missed our marks, but beat predicting no change between like cases. Against 36 measured valence offsets at insulators, HSE06 was 0.73 eV off on average (36% of their size), mostly too low. That missed our marks, but beat predicting no change between like cases. HSE06's isotropic hyperfine couplings were a median of 22% from 9 measured ones. That missed our marks, but beat predicting no change between like cases."], "members": [{"member": "0.3 Å into the Si from interface 2, the lower (001) face of Si under HfO₂ (at Si8, which was bonded to two O and two Si)", "note": "In HSE06 these two charges are never the lowest together. In HSE06's charge +1 a neighbouring Si has moved into the vacant site and left its own, which makes another defect. So a level between such a charge and another joins two different defects. In HSE06 these atoms have left their sites in the clean stack, by up to 4.0 Å: in charge +2, O125 and O126; in charge +1, 0, −1 and −2, O126. The energies and levels of such a charge include that rearrangement. In charge −2 the atoms ended in different forms in HSE06 and r²SCAN, so part of their difference is one of structure.", "HISS": -0.9}, {"member": "1.6 Å into the Si from interface 2, the lower (001) face of Si under HfO₂ (at Si16, which was bonded to four Si)", "note": "In HSE06 these two charges are never the lowest together. In r²SCAN charge 0 lies 1.27 eV lower, by its relaxation alone, once the defect has moved to a site nearby, which isn't counted here. In HSE06's charge +2 and +1 a neighbouring O has moved into the vacant site and left its own, which makes another defect. So a level between such a charge and another joins two different defects. In HSE06 these atoms have left their sites in the clean stack, by up to 3.6 Å: in charge +2, Si8, O116 and O126; in charge +1, Si8, O117 and O126; in charge 0, Si8 and O117; in charge −1 and −2, O116, O117 and O126. The energies and levels of such a charge include that rearrangement. In HSE06's charge +2 and +1 the stack has rebonded well beyond the defect, and an atom over 5 Å away has moved by over 1 Å. Its energy and levels include that rearrangement. In a cell of twice the area, charge 0 relaxed to other bonds, which is part of its change there. In HSE06's charge +2 and +1 the atoms that have moved or rebonded reach nearly or right across the cell, so that form may need its own periodic images. In a cell of twice the area, charge −1 didn't stay at the defect or gave no result, so it may be bound only by the small cell. ", "HSE06": 1.28, "HISS": 1.7, "TASK": 0.79, "r²SCAN": 0.84}, {"member": "3.0 Å into the Si from interface 2, the lower (001) face of Si under HfO₂ (at Si22, which was bonded to four Si)", "note": "In r²SCAN charge +1 lies 2.43 eV lower, by its relaxation alone, once the defect has moved to a site nearby, which isn't counted here. A cell of twice the area moves HSE06's energy of charge +2 by +0.22 eV and +1 by +0.21 eV, so the values aren't converged to better than that.", "HSE06": 0.27, "HISS": 0.38, "TASK": -0.09, "r²SCAN": -0.01}, {"member": "4.6 Å into the Si from interface 2, the lower (001) face of Si under HfO₂ (at Si32, which was bonded to four Si)", "note": "In HSE06 these two charges are never the lowest together. In r²SCAN charge −1 lies 0.16 eV lower, by its relaxation alone, once the defect has moved to a site nearby, which isn't counted here. In HSE06's charge −1 and −2 a neighbouring Si has moved into the vacant site and left its own, which makes another defect. So a level between such a charge and another joins two different defects. A cell of twice the area moves HSE06's energy of charge −1 by -0.21 eV and −2 by -0.22 eV, so the values aren't converged to better than that.", "HISS": 0.19, "TASK": -0.59}, {"member": "8.5 Å into the Si from interface 2, the lower (001) face of Si under HfO₂ (at Si56, which was bonded to four Si)", "note": "In r²SCAN charge +2 lies 0.13 eV lower, by its relaxation alone, once the defect has moved to a site nearby, which isn't counted here. In r²SCAN charge +1 lies 0.11 eV lower, by its relaxation alone, once the defect has moved to a site nearby, which isn't counted here. In r²SCAN charge −2 lies 0.36 eV lower, by its relaxation alone, once the defect has moved to a site nearby, which isn't counted here. In charge −1 the atoms ended in different forms in HSE06 and r²SCAN, so part of their difference is one of structure.", "r²SCAN": 0.03}]}, {"quantity": "the level 0/−1, in eV over the valence edge of Si", "methods_and_checks": ["Plane-wave PAW DFT, with waves that fade out about a cutoff of 510 eV and end at 561, the one k-point (¼, ¼, ¼) and 0.01 eV of Gaussian smearing. The meta-GGA r²SCAN and the screened hybrid HSE06 each relaxed all the atoms, at a fixed lattice. Each cell is a periodic stack of 200 to 350 atoms or so, and a charge's images are corrected for in a model of layered dielectrics. Each charge has the lowest form that a search found near that site with the charge kept at the defect. Where a level lies outside the stack's gap, one of its charges is only metastable, and may lie several eV over a form that gives its carrier to the bands. A layer's band edges are calculated apart, in the same functional on a k-mesh, and lined up by the potential at its inner atoms. They are the bulk material's, and lack a thin layer's confinement, though a monolayer's are those of the lone sheet. A crystal's have r²SCAN's shift from spin–orbit coupling, which nothing else has, and a glass's lie in the tails of its bands. Against 10 measured levels of dangling bonds at Si and SiC under SiO₂, HSE06 was 0.58 eV off on average (28% of the gap). That failed our check, as it did no better between like cases than predicting no change. On Si its +1/0 levels were on average 0.31 eV too low (28%), and its 0/−1 levels 0.13 eV too high (12%). On SiC those of a C adatom over a second-layer C, which may not be the measured centre, were 2.01 eV too high (62%). Against 46 measured levels of main-group defects in bulk crystals, placed in the middle of such stacks' channels, HSE06 gave a value for 43, and was 0.13 eV off on average (7% of the gap). That missed our marks, but beat predicting no change between like cases. Against 24 measured levels of transition metals placed likewise, HSE06 was 0.18 eV off on average (13% of the gap). That passed our check. Against 9 measured levels in insulators, which are less surely assigned, HSE06 gave a value for 7, and was 0.54 eV off on average (8% of the insulator's calculated gap), mostly too low. That missed our marks, but beat predicting no change between like cases. Against 36 measured valence offsets at insulators, HSE06 was 0.73 eV off on average (36% of their size), mostly too low. That missed our marks, but beat predicting no change between like cases. HSE06's isotropic hyperfine couplings were a median of 22% from 9 measured ones. That missed our marks, but beat predicting no change between like cases."], "members": [{"member": "0.3 Å into the Si from interface 2, the lower (001) face of Si under HfO₂ (at Si8, which was bonded to two O and two Si)", "note": "In HSE06's charge +1 a neighbouring Si has moved into the vacant site and left its own, which makes another defect. So a level between such a charge and another joins two different defects. In HSE06 these atoms have left their sites in the clean stack, by up to 4.0 Å: in charge +2, O125 and O126; in charge +1, 0, −1 and −2, O126. The energies and levels of such a charge include that rearrangement. In charge −2 the atoms ended in different forms in HSE06 and r²SCAN, so part of their difference is one of structure.", "HSE06": 1.35, "HISS": 1.64, "r²SCAN": 1.03}, {"member": "1.6 Å into the Si from interface 2, the lower (001) face of Si under HfO₂ (at Si16, which was bonded to four Si)", "note": "In HSE06 these two charges are never the lowest together. In r²SCAN charge 0 lies 1.27 eV lower, by its relaxation alone, once the defect has moved to a site nearby, which isn't counted here. In HSE06's charge +2 and +1 a neighbouring O has moved into the vacant site and left its own, which makes another defect. So a level between such a charge and another joins two different defects. In HSE06 these atoms have left their sites in the clean stack, by up to 3.6 Å: in charge +2, Si8, O116 and O126; in charge +1, Si8, O117 and O126; in charge 0, Si8 and O117; in charge −1 and −2, O116, O117 and O126. The energies and levels of such a charge include that rearrangement. In HSE06's charge +2 and +1 the stack has rebonded well beyond the defect, and an atom over 5 Å away has moved by over 1 Å. Its energy and levels include that rearrangement. In a cell of twice the area, charge 0 relaxed to other bonds, which is part of its change there. In HSE06's charge +2 and +1 the atoms that have moved or rebonded reach nearly or right across the cell, so that form may need its own periodic images. In a cell of twice the area, charge −1 didn't stay at the defect or gave no result, so it may be bound only by the small cell. ", "HISS": 0.48, "TASK": -0.02, "r²SCAN": 0.2}, {"member": "3.0 Å into the Si from interface 2, the lower (001) face of Si under HfO₂ (at Si22, which was bonded to four Si)", "note": "In r²SCAN charge +1 lies 2.43 eV lower, by its relaxation alone, once the defect has moved to a site nearby, which isn't counted here. A cell of twice the area moves HSE06's energy of charge +2 by +0.22 eV and +1 by +0.21 eV, so the values aren't converged to better than that.", "HSE06": 0.74, "TASK": 0.55, "r²SCAN": 0.54}, {"member": "4.6 Å into the Si from interface 2, the lower (001) face of Si under HfO₂ (at Si32, which was bonded to four Si)", "note": "In r²SCAN charge −1 lies 0.16 eV lower, by its relaxation alone, once the defect has moved to a site nearby, which isn't counted here. In HSE06's charge −1 and −2 a neighbouring Si has moved into the vacant site and left its own, which makes another defect. So a level between such a charge and another joins two different defects. A cell of twice the area moves HSE06's energy of charge −1 by -0.21 eV and −2 by -0.22 eV, so the values aren't converged to better than that.", "HSE06": 0.91, "HISS": 1.06, "TASK": 0.81, "r²SCAN": 0.62}, {"member": "8.5 Å into the Si from interface 2, the lower (001) face of Si under HfO₂ (at Si56, which was bonded to four Si)", "note": "In r²SCAN charge +2 lies 0.13 eV lower, by its relaxation alone, once the defect has moved to a site nearby, which isn't counted here. In r²SCAN charge +1 lies 0.11 eV lower, by its relaxation alone, once the defect has moved to a site nearby, which isn't counted here. In r²SCAN charge −2 lies 0.36 eV lower, by its relaxation alone, once the defect has moved to a site nearby, which isn't counted here. In charge −1 the atoms ended in different forms in HSE06 and r²SCAN, so part of their difference is one of structure.", "HSE06": 0.78, "HISS": 0.95, "TASK": 0.66, "r²SCAN": 0.49}]}, {"quantity": "the level −1/−2, in eV over the valence edge of Si", "methods_and_checks": ["Plane-wave PAW DFT, with waves that fade out about a cutoff of 510 eV and end at 561, the one k-point (¼, ¼, ¼) and 0.01 eV of Gaussian smearing. The meta-GGA r²SCAN and the screened hybrid HSE06 each relaxed all the atoms, at a fixed lattice. Each cell is a periodic stack of 200 to 350 atoms or so, and a charge's images are corrected for in a model of layered dielectrics. Each charge has the lowest form that a search found near that site with the charge kept at the defect. Where a level lies outside the stack's gap, one of its charges is only metastable, and may lie several eV over a form that gives its carrier to the bands. A layer's band edges are calculated apart, in the same functional on a k-mesh, and lined up by the potential at its inner atoms. They are the bulk material's, and lack a thin layer's confinement, though a monolayer's are those of the lone sheet. A crystal's have r²SCAN's shift from spin–orbit coupling, which nothing else has, and a glass's lie in the tails of its bands. Against 10 measured levels of dangling bonds at Si and SiC under SiO₂, HSE06 was 0.58 eV off on average (28% of the gap). That failed our check, as it did no better between like cases than predicting no change. On Si its +1/0 levels were on average 0.31 eV too low (28%), and its 0/−1 levels 0.13 eV too high (12%). On SiC those of a C adatom over a second-layer C, which may not be the measured centre, were 2.01 eV too high (62%). Against 46 measured levels of main-group defects in bulk crystals, placed in the middle of such stacks' channels, HSE06 gave a value for 43, and was 0.13 eV off on average (7% of the gap). That missed our marks, but beat predicting no change between like cases. Against 24 measured levels of transition metals placed likewise, HSE06 was 0.18 eV off on average (13% of the gap). That passed our check. Against 9 measured levels in insulators, which are less surely assigned, HSE06 gave a value for 7, and was 0.54 eV off on average (8% of the insulator's calculated gap), mostly too low. That missed our marks, but beat predicting no change between like cases. Against 36 measured valence offsets at insulators, HSE06 was 0.73 eV off on average (36% of their size), mostly too low. That missed our marks, but beat predicting no change between like cases. HSE06's isotropic hyperfine couplings were a median of 22% from 9 measured ones. That missed our marks, but beat predicting no change between like cases."], "members": [{"member": "0.3 Å into the Si from interface 2, the lower (001) face of Si under HfO₂ (at Si8, which was bonded to two O and two Si)", "note": "In HSE06's charge +1 a neighbouring Si has moved into the vacant site and left its own, which makes another defect. So a level between such a charge and another joins two different defects. In HSE06 these atoms have left their sites in the clean stack, by up to 4.0 Å: in charge +2, O125 and O126; in charge +1, 0, −1 and −2, O126. The energies and levels of such a charge include that rearrangement. In charge −2 the atoms ended in different forms in HSE06 and r²SCAN, so part of their difference is one of structure."}, {"member": "1.6 Å into the Si from interface 2, the lower (001) face of Si under HfO₂ (at Si16, which was bonded to four Si)", "note": "In r²SCAN charge 0 lies 1.27 eV lower, by its relaxation alone, once the defect has moved to a site nearby, which isn't counted here. In HSE06's charge +2 and +1 a neighbouring O has moved into the vacant site and left its own, which makes another defect. So a level between such a charge and another joins two different defects. In HSE06 these atoms have left their sites in the clean stack, by up to 3.6 Å: in charge +2, Si8, O116 and O126; in charge +1, Si8, O117 and O126; in charge 0, Si8 and O117; in charge −1 and −2, O116, O117 and O126. The energies and levels of such a charge include that rearrangement. In HSE06's charge +2 and +1 the stack has rebonded well beyond the defect, and an atom over 5 Å away has moved by over 1 Å. Its energy and levels include that rearrangement. In a cell of twice the area, charge 0 relaxed to other bonds, which is part of its change there. In HSE06's charge +2 and +1 the atoms that have moved or rebonded reach nearly or right across the cell, so that form may need its own periodic images. In a cell of twice the area, charge −1 didn't stay at the defect or gave no result, so it may be bound only by the small cell. ", "HSE06": 1.03, "TASK": 0.91, "r²SCAN": 0.81}, {"member": "3.0 Å into the Si from interface 2, the lower (001) face of Si under HfO₂ (at Si22, which was bonded to four Si)", "note": "In r²SCAN charge +1 lies 2.43 eV lower, by its relaxation alone, once the defect has moved to a site nearby, which isn't counted here. A cell of twice the area moves HSE06's energy of charge +2 by +0.22 eV and +1 by +0.21 eV, so the values aren't converged to better than that.", "HISS": 1.68, "r²SCAN": 1.02}, {"member": "4.6 Å into the Si from interface 2, the lower (001) face of Si under HfO₂ (at Si32, which was bonded to four Si)", "note": "In r²SCAN charge −1 lies 0.16 eV lower, by its relaxation alone, once the defect has moved to a site nearby, which isn't counted here. In HSE06's charge −1 and −2 a neighbouring Si has moved into the vacant site and left its own, which makes another defect. So a level between such a charge and another joins two different defects. A cell of twice the area moves HSE06's energy of charge −1 by -0.21 eV and −2 by -0.22 eV, so the values aren't converged to better than that.", "HSE06": 0.98, "HISS": 1.34, "TASK": 0.9, "r²SCAN": 0.77}, {"member": "8.5 Å into the Si from interface 2, the lower (001) face of Si under HfO₂ (at Si56, which was bonded to four Si)", "note": "In r²SCAN charge +2 lies 0.13 eV lower, by its relaxation alone, once the defect has moved to a site nearby, which isn't counted here. In r²SCAN charge +1 lies 0.11 eV lower, by its relaxation alone, once the defect has moved to a site nearby, which isn't counted here. In r²SCAN charge −2 lies 0.36 eV lower, by its relaxation alone, once the defect has moved to a site nearby, which isn't counted here. In charge −1 the atoms ended in different forms in HSE06 and r²SCAN, so part of their difference is one of structure.", "HSE06": 1.07, "HISS": 1.49, "TASK": 0.91, "r²SCAN": 0.83}]}, {"quantity": "the formation energy of charge +2, in eV, with atoms exchanged with their elements and the Fermi level at the valence edge of Si", "methods_and_checks": ["Plane-wave PAW DFT, with waves that fade out about a cutoff of 510 eV and end at 561, the one k-point (¼, ¼, ¼) and 0.01 eV of Gaussian smearing. The meta-GGA r²SCAN and the screened hybrid HSE06 each relaxed all the atoms, at a fixed lattice. Each cell is a periodic stack of 200 to 350 atoms or so, and a charge's images are corrected for in a model of layered dielectrics. Each charge has the lowest form that a search found near that site with the charge kept at the defect. Where a level lies outside the stack's gap, one of its charges is only metastable, and may lie several eV over a form that gives its carrier to the bands. A layer's band edges are calculated apart, in the same functional on a k-mesh, and lined up by the potential at its inner atoms. They are the bulk material's, and lack a thin layer's confinement, though a monolayer's are those of the lone sheet. A crystal's have r²SCAN's shift from spin–orbit coupling, which nothing else has, and a glass's lie in the tails of its bands. Against 10 measured levels of dangling bonds at Si and SiC under SiO₂, HSE06 was 0.58 eV off on average (28% of the gap). That failed our check, as it did no better between like cases than predicting no change. On Si its +1/0 levels were on average 0.31 eV too low (28%), and its 0/−1 levels 0.13 eV too high (12%). On SiC those of a C adatom over a second-layer C, which may not be the measured centre, were 2.01 eV too high (62%). Against 46 measured levels of main-group defects in bulk crystals, placed in the middle of such stacks' channels, HSE06 gave a value for 43, and was 0.13 eV off on average (7% of the gap). That missed our marks, but beat predicting no change between like cases. Against 24 measured levels of transition metals placed likewise, HSE06 was 0.18 eV off on average (13% of the gap). That passed our check. Against 9 measured levels in insulators, which are less surely assigned, HSE06 gave a value for 7, and was 0.54 eV off on average (8% of the insulator's calculated gap), mostly too low. That missed our marks, but beat predicting no change between like cases. Against 36 measured valence offsets at insulators, HSE06 was 0.73 eV off on average (36% of their size), mostly too low. That missed our marks, but beat predicting no change between like cases. HSE06's isotropic hyperfine couplings were a median of 22% from 9 measured ones. That missed our marks, but beat predicting no change between like cases."], "members": [{"member": "0.3 Å into the Si from interface 2, the lower (001) face of Si under HfO₂ (at Si8, which was bonded to two O and two Si)", "note": "In HSE06's charge +1 a neighbouring Si has moved into the vacant site and left its own, which makes another defect. So a level between such a charge and another joins two different defects. In HSE06 these atoms have left their sites in the clean stack, by up to 4.0 Å: in charge +2, O125 and O126; in charge +1, 0, −1 and −2, O126. The energies and levels of such a charge include that rearrangement. In charge −2 the atoms ended in different forms in HSE06 and r²SCAN, so part of their difference is one of structure.", "HSE06": 1.0, "HISS": 0.9, "r²SCAN": 1.61}, {"member": "1.6 Å into the Si from interface 2, the lower (001) face of Si under HfO₂ (at Si16, which was bonded to four Si)", "note": "In r²SCAN charge 0 lies 1.27 eV lower, by its relaxation alone, once the defect has moved to a site nearby, which isn't counted here. In HSE06's charge +2 and +1 a neighbouring O has moved into the vacant site and left its own, which makes another defect. So a level between such a charge and another joins two different defects. In HSE06 these atoms have left their sites in the clean stack, by up to 3.6 Å: in charge +2, Si8, O116 and O126; in charge +1, Si8, O117 and O126; in charge 0, Si8 and O117; in charge −1 and −2, O116, O117 and O126. The energies and levels of such a charge include that rearrangement. In HSE06's charge +2 and +1 the stack has rebonded well beyond the defect, and an atom over 5 Å away has moved by over 1 Å. Its energy and levels include that rearrangement. In a cell of twice the area, charge 0 relaxed to other bonds, which is part of its change there. In HSE06's charge +2 and +1 the atoms that have moved or rebonded reach nearly or right across the cell, so that form may need its own periodic images. In a cell of twice the area, charge −1 didn't stay at the defect or gave no result, so it may be bound only by the small cell. "}, {"member": "3.0 Å into the Si from interface 2, the lower (001) face of Si under HfO₂ (at Si22, which was bonded to four Si)", "note": "In r²SCAN charge +1 lies 2.43 eV lower, by its relaxation alone, once the defect has moved to a site nearby, which isn't counted here. A cell of twice the area moves HSE06's energy of charge +2 by +0.22 eV and +1 by +0.21 eV, so the values aren't converged to better than that.", "HSE06": 3.43, "HISS": 3.46, "r²SCAN": 3.9}, {"member": "4.6 Å into the Si from interface 2, the lower (001) face of Si under HfO₂ (at Si32, which was bonded to four Si)", "note": "In r²SCAN charge −1 lies 0.16 eV lower, by its relaxation alone, once the defect has moved to a site nearby, which isn't counted here. In HSE06's charge −1 and −2 a neighbouring Si has moved into the vacant site and left its own, which makes another defect. So a level between such a charge and another joins two different defects. A cell of twice the area moves HSE06's energy of charge −1 by -0.21 eV and −2 by -0.22 eV, so the values aren't converged to better than that.", "HSE06": 3.72, "HISS": 3.85, "r²SCAN": 3.9}, {"member": "8.5 Å into the Si from interface 2, the lower (001) face of Si under HfO₂ (at Si56, which was bonded to four Si)", "note": "In r²SCAN charge +2 lies 0.13 eV lower, by its relaxation alone, once the defect has moved to a site nearby, which isn't counted here. In r²SCAN charge +1 lies 0.11 eV lower, by its relaxation alone, once the defect has moved to a site nearby, which isn't counted here. In r²SCAN charge −2 lies 0.36 eV lower, by its relaxation alone, once the defect has moved to a site nearby, which isn't counted here. In charge −1 the atoms ended in different forms in HSE06 and r²SCAN, so part of their difference is one of structure.", "HSE06": 4.09, "HISS": 4.19, "r²SCAN": 4.23}]}, {"quantity": "the formation energy of charge +1, in eV, with atoms exchanged with their elements and the Fermi level at the valence edge of Si", "methods_and_checks": ["Plane-wave PAW DFT, with waves that fade out about a cutoff of 510 eV and end at 561, the one k-point (¼, ¼, ¼) and 0.01 eV of Gaussian smearing. The meta-GGA r²SCAN and the screened hybrid HSE06 each relaxed all the atoms, at a fixed lattice. Each cell is a periodic stack of 200 to 350 atoms or so, and a charge's images are corrected for in a model of layered dielectrics. Each charge has the lowest form that a search found near that site with the charge kept at the defect. Where a level lies outside the stack's gap, one of its charges is only metastable, and may lie several eV over a form that gives its carrier to the bands. A layer's band edges are calculated apart, in the same functional on a k-mesh, and lined up by the potential at its inner atoms. They are the bulk material's, and lack a thin layer's confinement, though a monolayer's are those of the lone sheet. A crystal's have r²SCAN's shift from spin–orbit coupling, which nothing else has, and a glass's lie in the tails of its bands. Against 10 measured levels of dangling bonds at Si and SiC under SiO₂, HSE06 was 0.58 eV off on average (28% of the gap). That failed our check, as it did no better between like cases than predicting no change. On Si its +1/0 levels were on average 0.31 eV too low (28%), and its 0/−1 levels 0.13 eV too high (12%). On SiC those of a C adatom over a second-layer C, which may not be the measured centre, were 2.01 eV too high (62%). Against 46 measured levels of main-group defects in bulk crystals, placed in the middle of such stacks' channels, HSE06 gave a value for 43, and was 0.13 eV off on average (7% of the gap). That missed our marks, but beat predicting no change between like cases. Against 24 measured levels of transition metals placed likewise, HSE06 was 0.18 eV off on average (13% of the gap). That passed our check. Against 9 measured levels in insulators, which are less surely assigned, HSE06 gave a value for 7, and was 0.54 eV off on average (8% of the insulator's calculated gap), mostly too low. That missed our marks, but beat predicting no change between like cases. Against 36 measured valence offsets at insulators, HSE06 was 0.73 eV off on average (36% of their size), mostly too low. That missed our marks, but beat predicting no change between like cases. HSE06's isotropic hyperfine couplings were a median of 22% from 9 measured ones. That missed our marks, but beat predicting no change between like cases."], "members": [{"member": "0.3 Å into the Si from interface 2, the lower (001) face of Si under HfO₂ (at Si8, which was bonded to two O and two Si)", "note": "In HSE06's charge +1 a neighbouring Si has moved into the vacant site and left its own, which makes another defect. So a level between such a charge and another joins two different defects. In HSE06 these atoms have left their sites in the clean stack, by up to 4.0 Å: in charge +2, O125 and O126; in charge +1, 0, −1 and −2, O126. The energies and levels of such a charge include that rearrangement. In charge −2 the atoms ended in different forms in HSE06 and r²SCAN, so part of their difference is one of structure.", "HSE06": 2.21, "HISS": 2.27, "r²SCAN": 2.46}, {"member": "1.6 Å into the Si from interface 2, the lower (001) face of Si under HfO₂ (at Si16, which was bonded to four Si)", "note": "In r²SCAN charge 0 lies 1.27 eV lower, by its relaxation alone, once the defect has moved to a site nearby, which isn't counted here. In HSE06's charge +2 and +1 a neighbouring O has moved into the vacant site and left its own, which makes another defect. So a level between such a charge and another joins two different defects. In HSE06 these atoms have left their sites in the clean stack, by up to 3.6 Å: in charge +2, Si8, O116 and O126; in charge +1, Si8, O117 and O126; in charge 0, Si8 and O117; in charge −1 and −2, O116, O117 and O126. The energies and levels of such a charge include that rearrangement. In HSE06's charge +2 and +1 the stack has rebonded well beyond the defect, and an atom over 5 Å away has moved by over 1 Å. Its energy and levels include that rearrangement. In a cell of twice the area, charge 0 relaxed to other bonds, which is part of its change there. In HSE06's charge +2 and +1 the atoms that have moved or rebonded reach nearly or right across the cell, so that form may need its own periodic images. In a cell of twice the area, charge −1 didn't stay at the defect or gave no result, so it may be bound only by the small cell. ", "HSE06": 1.6, "HISS": 1.5, "r²SCAN": 1.95}, {"member": "3.0 Å into the Si from interface 2, the lower (001) face of Si under HfO₂ (at Si22, which was bonded to four Si)", "note": "In r²SCAN charge +1 lies 2.43 eV lower, by its relaxation alone, once the defect has moved to a site nearby, which isn't counted here. A cell of twice the area moves HSE06's energy of charge +2 by +0.22 eV and +1 by +0.21 eV, so the values aren't converged to better than that.", "HSE06": 3.43, "HISS": 3.59, "r²SCAN": 3.61}, {"member": "4.6 Å into the Si from interface 2, the lower (001) face of Si under HfO₂ (at Si32, which was bonded to four Si)", "note": "In r²SCAN charge −1 lies 0.16 eV lower, by its relaxation alone, once the defect has moved to a site nearby, which isn't counted here. In HSE06's charge −1 and −2 a neighbouring Si has moved into the vacant site and left its own, which makes another defect. So a level between such a charge and another joins two different defects. A cell of twice the area moves HSE06's energy of charge −1 by -0.21 eV and −2 by -0.22 eV, so the values aren't converged to better than that.", "HSE06": 3.58, "HISS": 3.81, "r²SCAN": 3.64}, {"member": "8.5 Å into the Si from interface 2, the lower (001) face of Si under HfO₂ (at Si56, which was bonded to four Si)", "note": "In r²SCAN charge +2 lies 0.13 eV lower, by its relaxation alone, once the defect has moved to a site nearby, which isn't counted here. In r²SCAN charge +1 lies 0.11 eV lower, by its relaxation alone, once the defect has moved to a site nearby, which isn't counted here. In r²SCAN charge −2 lies 0.36 eV lower, by its relaxation alone, once the defect has moved to a site nearby, which isn't counted here. In charge −1 the atoms ended in different forms in HSE06 and r²SCAN, so part of their difference is one of structure.", "HSE06": 3.86, "HISS": 4.11, "r²SCAN": 3.86}], "agreement": {"margin": 0.05, "all methods": {"on_each_member's_sign": {"agree": 5, "disagree": 0}, "on_each_pair's_order": {"agree": 9, "disagree": 0, "too_close_to_tell": 1}}, "HISS against HSE06": {"on_each_member's_sign": {"agree": 5, "disagree": 0}, "on_each_pair's_order": {"agree": 10, "disagree": 0}, "mean_absolute_difference_as_percent_of_the_mean_size": 5.4, "mean_absolute_difference_in_changes_between_members_as_percent_of_their_mean_size": 14.8}, "r²SCAN against HSE06": {"on_each_member's_sign": {"agree": 5, "disagree": 0}, "on_each_pair's_order": {"agree": 9, "disagree": 0, "too_close_to_tell": 1}, "mean_difference": 0.168, "mean_absolute_difference_as_percent_of_the_mean_size": 5.7, "mean_absolute_difference_in_changes_between_members_as_percent_of_their_mean_size": 15.1}}}, {"quantity": "the formation energy of charge 0, in eV, with atoms exchanged with their elements", "methods_and_checks": ["Plane-wave PAW DFT, with waves that fade out about a cutoff of 510 eV and end at 561, the one k-point (¼, ¼, ¼) and 0.01 eV of Gaussian smearing. The meta-GGA r²SCAN and the screened hybrid HSE06 each relaxed all the atoms, at a fixed lattice. Each cell is a periodic stack of 200 to 350 atoms or so, and a charge's images are corrected for in a model of layered dielectrics. Each charge has the lowest form that a search found near that site with the charge kept at the defect. Where a level lies outside the stack's gap, one of its charges is only metastable, and may lie several eV over a form that gives its carrier to the bands. A layer's band edges are calculated apart, in the same functional on a k-mesh, and lined up by the potential at its inner atoms. They are the bulk material's, and lack a thin layer's confinement, though a monolayer's are those of the lone sheet. A crystal's have r²SCAN's shift from spin–orbit coupling, which nothing else has, and a glass's lie in the tails of its bands. Against 10 measured levels of dangling bonds at Si and SiC under SiO₂, HSE06 was 0.58 eV off on average (28% of the gap). That failed our check, as it did no better between like cases than predicting no change. On Si its +1/0 levels were on average 0.31 eV too low (28%), and its 0/−1 levels 0.13 eV too high (12%). On SiC those of a C adatom over a second-layer C, which may not be the measured centre, were 2.01 eV too high (62%). Against 46 measured levels of main-group defects in bulk crystals, placed in the middle of such stacks' channels, HSE06 gave a value for 43, and was 0.13 eV off on average (7% of the gap). That missed our marks, but beat predicting no change between like cases. Against 24 measured levels of transition metals placed likewise, HSE06 was 0.18 eV off on average (13% of the gap). That passed our check. Against 9 measured levels in insulators, which are less surely assigned, HSE06 gave a value for 7, and was 0.54 eV off on average (8% of the insulator's calculated gap), mostly too low. That missed our marks, but beat predicting no change between like cases. Against 36 measured valence offsets at insulators, HSE06 was 0.73 eV off on average (36% of their size), mostly too low. That missed our marks, but beat predicting no change between like cases. HSE06's isotropic hyperfine couplings were a median of 22% from 9 measured ones. That missed our marks, but beat predicting no change between like cases."], "members": [{"member": "0.3 Å into the Si from interface 2, the lower (001) face of Si under HfO₂ (at Si8, which was bonded to two O and two Si)", "note": "In HSE06's charge +1 a neighbouring Si has moved into the vacant site and left its own, which makes another defect. So a level between such a charge and another joins two different defects. In HSE06 these atoms have left their sites in the clean stack, by up to 4.0 Å: in charge +2, O125 and O126; in charge +1, 0, −1 and −2, O126. The energies and levels of such a charge include that rearrangement. In charge −2 the atoms ended in different forms in HSE06 and r²SCAN, so part of their difference is one of structure."}, {"member": "1.6 Å into the Si from interface 2, the lower (001) face of Si under HfO₂ (at Si16, which was bonded to four Si)", "note": "In r²SCAN charge 0 lies 1.27 eV lower, by its relaxation alone, once the defect has moved to a site nearby, which isn't counted here. In HSE06's charge +2 and +1 a neighbouring O has moved into the vacant site and left its own, which makes another defect. So a level between such a charge and another joins two different defects. In HSE06 these atoms have left their sites in the clean stack, by up to 3.6 Å: in charge +2, Si8, O116 and O126; in charge +1, Si8, O117 and O126; in charge 0, Si8 and O117; in charge −1 and −2, O116, O117 and O126. The energies and levels of such a charge include that rearrangement. In HSE06's charge +2 and +1 the stack has rebonded well beyond the defect, and an atom over 5 Å away has moved by over 1 Å. Its energy and levels include that rearrangement. In a cell of twice the area, charge 0 relaxed to other bonds, which is part of its change there. In HSE06's charge +2 and +1 the atoms that have moved or rebonded reach nearly or right across the cell, so that form may need its own periodic images. In a cell of twice the area, charge −1 didn't stay at the defect or gave no result, so it may be bound only by the small cell. ", "HSE06": 2.89, "HISS": 3.2, "r²SCAN": 2.79}, {"member": "3.0 Å into the Si from interface 2, the lower (001) face of Si under HfO₂ (at Si22, which was bonded to four Si)", "note": "In r²SCAN charge +1 lies 2.43 eV lower, by its relaxation alone, once the defect has moved to a site nearby, which isn't counted here. A cell of twice the area moves HSE06's energy of charge +2 by +0.22 eV and +1 by +0.21 eV, so the values aren't converged to better than that.", "HSE06": 3.7, "HISS": 3.97, "r²SCAN": 3.6}, {"member": "4.6 Å into the Si from interface 2, the lower (001) face of Si under HfO₂ (at Si32, which was bonded to four Si)", "note": "In r²SCAN charge −1 lies 0.16 eV lower, by its relaxation alone, once the defect has moved to a site nearby, which isn't counted here. In HSE06's charge −1 and −2 a neighbouring Si has moved into the vacant site and left its own, which makes another defect. So a level between such a charge and another joins two different defects. A cell of twice the area moves HSE06's energy of charge −1 by -0.21 eV and −2 by -0.22 eV, so the values aren't converged to better than that.", "HSE06": 3.44, "HISS": 4.0, "r²SCAN": 3.41}, {"member": "8.5 Å into the Si from interface 2, the lower (001) face of Si under HfO₂ (at Si56, which was bonded to four Si)", "note": "In r²SCAN charge +2 lies 0.13 eV lower, by its relaxation alone, once the defect has moved to a site nearby, which isn't counted here. In r²SCAN charge +1 lies 0.11 eV lower, by its relaxation alone, once the defect has moved to a site nearby, which isn't counted here. In r²SCAN charge −2 lies 0.36 eV lower, by its relaxation alone, once the defect has moved to a site nearby, which isn't counted here. In charge −1 the atoms ended in different forms in HSE06 and r²SCAN, so part of their difference is one of structure.", "HSE06": 3.98, "HISS": 4.57, "r²SCAN": 3.89}]}, {"quantity": "the formation energy of charge −1, in eV, with atoms exchanged with their elements and the Fermi level at the valence edge of Si", "methods_and_checks": ["Plane-wave PAW DFT, with waves that fade out about a cutoff of 510 eV and end at 561, the one k-point (¼, ¼, ¼) and 0.01 eV of Gaussian smearing. The meta-GGA r²SCAN and the screened hybrid HSE06 each relaxed all the atoms, at a fixed lattice. Each cell is a periodic stack of 200 to 350 atoms or so, and a charge's images are corrected for in a model of layered dielectrics. Each charge has the lowest form that a search found near that site with the charge kept at the defect. Where a level lies outside the stack's gap, one of its charges is only metastable, and may lie several eV over a form that gives its carrier to the bands. A layer's band edges are calculated apart, in the same functional on a k-mesh, and lined up by the potential at its inner atoms. They are the bulk material's, and lack a thin layer's confinement, though a monolayer's are those of the lone sheet. A crystal's have r²SCAN's shift from spin–orbit coupling, which nothing else has, and a glass's lie in the tails of its bands. Against 10 measured levels of dangling bonds at Si and SiC under SiO₂, HSE06 was 0.58 eV off on average (28% of the gap). That failed our check, as it did no better between like cases than predicting no change. On Si its +1/0 levels were on average 0.31 eV too low (28%), and its 0/−1 levels 0.13 eV too high (12%). On SiC those of a C adatom over a second-layer C, which may not be the measured centre, were 2.01 eV too high (62%). Against 46 measured levels of main-group defects in bulk crystals, placed in the middle of such stacks' channels, HSE06 gave a value for 43, and was 0.13 eV off on average (7% of the gap). That missed our marks, but beat predicting no change between like cases. Against 24 measured levels of transition metals placed likewise, HSE06 was 0.18 eV off on average (13% of the gap). That passed our check. Against 9 measured levels in insulators, which are less surely assigned, HSE06 gave a value for 7, and was 0.54 eV off on average (8% of the insulator's calculated gap), mostly too low. That missed our marks, but beat predicting no change between like cases. Against 36 measured valence offsets at insulators, HSE06 was 0.73 eV off on average (36% of their size), mostly too low. That missed our marks, but beat predicting no change between like cases. HSE06's isotropic hyperfine couplings were a median of 22% from 9 measured ones. That missed our marks, but beat predicting no change between like cases."], "members": [{"member": "0.3 Å into the Si from interface 2, the lower (001) face of Si under HfO₂ (at Si8, which was bonded to two O and two Si)", "note": "In HSE06's charge +1 a neighbouring Si has moved into the vacant site and left its own, which makes another defect. So a level between such a charge and another joins two different defects. In HSE06 these atoms have left their sites in the clean stack, by up to 4.0 Å: in charge +2, O125 and O126; in charge +1, 0, −1 and −2, O126. The energies and levels of such a charge include that rearrangement. In charge −2 the atoms ended in different forms in HSE06 and r²SCAN, so part of their difference is one of structure.", "HSE06": 2.57, "HISS": 3.01, "r²SCAN": 2.32}, {"member": "1.6 Å into the Si from interface 2, the lower (001) face of Si under HfO₂ (at Si16, which was bonded to four Si)", "note": "In r²SCAN charge 0 lies 1.27 eV lower, by its relaxation alone, once the defect has moved to a site nearby, which isn't counted here. In HSE06's charge +2 and +1 a neighbouring O has moved into the vacant site and left its own, which makes another defect. So a level between such a charge and another joins two different defects. In HSE06 these atoms have left their sites in the clean stack, by up to 3.6 Å: in charge +2, Si8, O116 and O126; in charge +1, Si8, O117 and O126; in charge 0, Si8 and O117; in charge −1 and −2, O116, O117 and O126. The energies and levels of such a charge include that rearrangement. In HSE06's charge +2 and +1 the stack has rebonded well beyond the defect, and an atom over 5 Å away has moved by over 1 Å. Its energy and levels include that rearrangement. In a cell of twice the area, charge 0 relaxed to other bonds, which is part of its change there. In HSE06's charge +2 and +1 the atoms that have moved or rebonded reach nearly or right across the cell, so that form may need its own periodic images. In a cell of twice the area, charge −1 didn't stay at the defect or gave no result, so it may be bound only by the small cell. ", "HSE06": 3.26, "HISS": 3.69, "r²SCAN": 3.0}, {"member": "3.0 Å into the Si from interface 2, the lower (001) face of Si under HfO₂ (at Si22, which was bonded to four Si)", "note": "In r²SCAN charge +1 lies 2.43 eV lower, by its relaxation alone, once the defect has moved to a site nearby, which isn't counted here. A cell of twice the area moves HSE06's energy of charge +2 by +0.22 eV and +1 by +0.21 eV, so the values aren't converged to better than that.", "HSE06": 4.44, "HISS": 5.06, "r²SCAN": 4.14}, {"member": "4.6 Å into the Si from interface 2, the lower (001) face of Si under HfO₂ (at Si32, which was bonded to four Si)", "note": "In r²SCAN charge −1 lies 0.16 eV lower, by its relaxation alone, once the defect has moved to a site nearby, which isn't counted here. In HSE06's charge −1 and −2 a neighbouring Si has moved into the vacant site and left its own, which makes another defect. So a level between such a charge and another joins two different defects. A cell of twice the area moves HSE06's energy of charge −1 by -0.21 eV and −2 by -0.22 eV, so the values aren't converged to better than that.", "HSE06": 4.35, "HISS": 5.05, "r²SCAN": 4.03}, {"member": "8.5 Å into the Si from interface 2, the lower (001) face of Si under HfO₂ (at Si56, which was bonded to four Si)", "note": "In r²SCAN charge +2 lies 0.13 eV lower, by its relaxation alone, once the defect has moved to a site nearby, which isn't counted here. In r²SCAN charge +1 lies 0.11 eV lower, by its relaxation alone, once the defect has moved to a site nearby, which isn't counted here. In r²SCAN charge −2 lies 0.36 eV lower, by its relaxation alone, once the defect has moved to a site nearby, which isn't counted here. In charge −1 the atoms ended in different forms in HSE06 and r²SCAN, so part of their difference is one of structure.", "HSE06": 4.76, "HISS": 5.52, "r²SCAN": 4.38}], "agreement": {"margin": 0.05, "all methods": {"on_each_member's_sign": {"agree": 5, "disagree": 0}, "on_each_pair's_order": {"agree": 9, "disagree": 0, "too_close_to_tell": 1}}, "HISS against HSE06": {"on_each_member's_sign": {"agree": 5, "disagree": 0}, "on_each_pair's_order": {"agree": 9, "disagree": 0, "too_close_to_tell": 1}, "mean_difference": 0.59, "mean_absolute_difference_as_percent_of_the_mean_size": 15.2, "mean_absolute_difference_in_changes_between_members_as_percent_of_their_mean_size": 16.5}, "r²SCAN against HSE06": {"on_each_member's_sign": {"agree": 5, "disagree": 0}, "on_each_pair's_order": {"agree": 10, "disagree": 0}, "mean_difference": -0.302, "mean_absolute_difference_as_percent_of_the_mean_size": 7.8, "mean_absolute_difference_in_changes_between_members_as_percent_of_their_mean_size": 5.8}}}, {"quantity": "the formation energy of charge −2, in eV, with atoms exchanged with their elements and the Fermi level at the valence edge of Si", "methods_and_checks": ["Plane-wave PAW DFT, with waves that fade out about a cutoff of 510 eV and end at 561, the one k-point (¼, ¼, ¼) and 0.01 eV of Gaussian smearing. The meta-GGA r²SCAN and the screened hybrid HSE06 each relaxed all the atoms, at a fixed lattice. Each cell is a periodic stack of 200 to 350 atoms or so, and a charge's images are corrected for in a model of layered dielectrics. Each charge has the lowest form that a search found near that site with the charge kept at the defect. Where a level lies outside the stack's gap, one of its charges is only metastable, and may lie several eV over a form that gives its carrier to the bands. A layer's band edges are calculated apart, in the same functional on a k-mesh, and lined up by the potential at its inner atoms. They are the bulk material's, and lack a thin layer's confinement, though a monolayer's are those of the lone sheet. A crystal's have r²SCAN's shift from spin–orbit coupling, which nothing else has, and a glass's lie in the tails of its bands. Against 10 measured levels of dangling bonds at Si and SiC under SiO₂, HSE06 was 0.58 eV off on average (28% of the gap). That failed our check, as it did no better between like cases than predicting no change. On Si its +1/0 levels were on average 0.31 eV too low (28%), and its 0/−1 levels 0.13 eV too high (12%). On SiC those of a C adatom over a second-layer C, which may not be the measured centre, were 2.01 eV too high (62%). Against 46 measured levels of main-group defects in bulk crystals, placed in the middle of such stacks' channels, HSE06 gave a value for 43, and was 0.13 eV off on average (7% of the gap). That missed our marks, but beat predicting no change between like cases. Against 24 measured levels of transition metals placed likewise, HSE06 was 0.18 eV off on average (13% of the gap). That passed our check. Against 9 measured levels in insulators, which are less surely assigned, HSE06 gave a value for 7, and was 0.54 eV off on average (8% of the insulator's calculated gap), mostly too low. That missed our marks, but beat predicting no change between like cases. Against 36 measured valence offsets at insulators, HSE06 was 0.73 eV off on average (36% of their size), mostly too low. That missed our marks, but beat predicting no change between like cases. HSE06's isotropic hyperfine couplings were a median of 22% from 9 measured ones. That missed our marks, but beat predicting no change between like cases."], "members": [{"member": "0.3 Å into the Si from interface 2, the lower (001) face of Si under HfO₂ (at Si8, which was bonded to two O and two Si)", "note": "In HSE06's charge +1 a neighbouring Si has moved into the vacant site and left its own, which makes another defect. So a level between such a charge and another joins two different defects. In HSE06 these atoms have left their sites in the clean stack, by up to 4.0 Å: in charge +2, O125 and O126; in charge +1, 0, −1 and −2, O126. The energies and levels of such a charge include that rearrangement. In charge −2 the atoms ended in different forms in HSE06 and r²SCAN, so part of their difference is one of structure.", "HSE06": 3.98, "HISS": 4.77, "r²SCAN": 4.4}, {"member": "1.6 Å into the Si from interface 2, the lower (001) face of Si under HfO₂ (at Si16, which was bonded to four Si)", "note": "In r²SCAN charge 0 lies 1.27 eV lower, by its relaxation alone, once the defect has moved to a site nearby, which isn't counted here. In HSE06's charge +2 and +1 a neighbouring O has moved into the vacant site and left its own, which makes another defect. So a level between such a charge and another joins two different defects. In HSE06 these atoms have left their sites in the clean stack, by up to 3.6 Å: in charge +2, Si8, O116 and O126; in charge +1, Si8, O117 and O126; in charge 0, Si8 and O117; in charge −1 and −2, O116, O117 and O126. The energies and levels of such a charge include that rearrangement. In HSE06's charge +2 and +1 the stack has rebonded well beyond the defect, and an atom over 5 Å away has moved by over 1 Å. Its energy and levels include that rearrangement. In a cell of twice the area, charge 0 relaxed to other bonds, which is part of its change there. In HSE06's charge +2 and +1 the atoms that have moved or rebonded reach nearly or right across the cell, so that form may need its own periodic images. In a cell of twice the area, charge −1 didn't stay at the defect or gave no result, so it may be bound only by the small cell. ", "HSE06": 4.29, "HISS": 5.09, "r²SCAN": 3.8}, {"member": "3.0 Å into the Si from interface 2, the lower (001) face of Si under HfO₂ (at Si22, which was bonded to four Si)", "note": "In r²SCAN charge +1 lies 2.43 eV lower, by its relaxation alone, once the defect has moved to a site nearby, which isn't counted here. A cell of twice the area moves HSE06's energy of charge +2 by +0.22 eV and +1 by +0.21 eV, so the values aren't converged to better than that.", "HSE06": 5.7, "HISS": 6.74, "r²SCAN": 5.17}, {"member": "4.6 Å into the Si from interface 2, the lower (001) face of Si under HfO₂ (at Si32, which was bonded to four Si)", "note": "In r²SCAN charge −1 lies 0.16 eV lower, by its relaxation alone, once the defect has moved to a site nearby, which isn't counted here. In HSE06's charge −1 and −2 a neighbouring Si has moved into the vacant site and left its own, which makes another defect. So a level between such a charge and another joins two different defects. A cell of twice the area moves HSE06's energy of charge −1 by -0.21 eV and −2 by -0.22 eV, so the values aren't converged to better than that.", "HSE06": 5.33, "HISS": 6.39, "r²SCAN": 4.8}, {"member": "8.5 Å into the Si from interface 2, the lower (001) face of Si under HfO₂ (at Si56, which was bonded to four Si)", "note": "In r²SCAN charge +2 lies 0.13 eV lower, by its relaxation alone, once the defect has moved to a site nearby, which isn't counted here. In r²SCAN charge +1 lies 0.11 eV lower, by its relaxation alone, once the defect has moved to a site nearby, which isn't counted here. In r²SCAN charge −2 lies 0.36 eV lower, by its relaxation alone, once the defect has moved to a site nearby, which isn't counted here. In charge −1 the atoms ended in different forms in HSE06 and r²SCAN, so part of their difference is one of structure.", "HSE06": 5.83, "HISS": 7.01, "r²SCAN": 5.21}], "agreement": {"margin": 0.05, "all methods": {"on_each_member's_sign": {"agree": 5, "disagree": 0}, "on_each_pair's_order": {"agree": 8, "disagree": 1, "too_close_to_tell": 1}}, "HISS against HSE06": {"on_each_member's_sign": {"agree": 5, "disagree": 0}, "on_each_pair's_order": {"agree": 10, "disagree": 0}, "mean_difference": 0.974, "mean_absolute_difference_as_percent_of_the_mean_size": 19.4, "mean_absolute_difference_in_changes_between_members_as_percent_of_their_mean_size": 20.4}, "r²SCAN against HSE06": {"on_each_member's_sign": {"agree": 5, "disagree": 0}, "on_each_pair's_order": {"agree": 8, "disagree": 1, "too_close_to_tell": 1}, "mean_difference": -0.35, "mean_absolute_difference_as_percent_of_the_mean_size": 10.3, "mean_absolute_difference_in_changes_between_members_as_percent_of_their_mean_size": 41.5}}}]}